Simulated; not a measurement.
{"series": "A free film of Hf0.5Zr0.5O2 with faces that come from the fluorite cube's {100}, 6 layers of cations thick, at its crystal's own lattice, with 1 × (NH3 taken up) on each face of the cell", "what_changes": "the phase and its face", "about": "These values are gathered from the members' own records, and the series may have further members that aren't given here. A pair of members is compared in the methods that have both. The methods disagree on it if two put it in opposite orders, each by more than any stated margin, and it's otherwise too close to tell if one is within that margin. Signs are counted likewise. A percentage is null where the mean size is within the margin. Agreement between methods doesn't show that they're right.", "quantities": [{"quantity": "the mean surface energy of its two faces, against free NH3 at 0 K, in J/m²", "methods_and_checks": ["Single points, in VASP unless another code is named, on r²SCAN+rVV10 structures that the learned potential PET-MAD searched, at 0 K with static nuclei. One-shot HSE06 is HSE06's energy and levels on r²SCAN+rVV10's orbitals, without self-consistency. r²SCAN+rVV10's adsorption energies of water, with no vibrations, against 10 heats measured on oxides' powders: 39% off on average (our mark is 25%), and 10 are too large in size; the changes between them are 59% off (mark 50%), and 26 of 33 go the right way. This missed our marks. r²SCAN+rVV10's adsorption energies of water and ammonia, with no vibrations, against 6 from thermal desorption off single faces of TiO2 and MgO: 24% off on average (our mark is 25%), and 5 are too large in size; the changes between them are 40% off (mark 50%), and 6 of 6 go the right way. This met our marks. r²SCAN+rVV10's surface energies with water, against 7 measured on powders: 62% off on average (our mark is 25%), and 0 are too large in size; the changes between them are 92% off (mark 50%), and 13 of 17 go the right way. This missed our marks. A search with twice the effort, from another seed, found a lower form, by over 0.02 J/m², in 3 of 34 films with an ending or moved ions that keep their phase. The largest gain was 0.09 J/m², or 8% of their mean surface energy. The records give the forms so found, but a film with no such start may have missed as much."], "members": [{"member": "antipolar orthorhombic (Pbca), (100)", "note": "The bare film that its change counts from is only metastable, 0.36 J/m² over one that has left the phase, in r²SCAN+rVV10.", "r²SCAN+rVV10": 1.226, "r²SCAN": 1.081, "PBEsol": 0.925, "LDA": 0.923, "one-shot HSE06": 1.033, "HSE06": 1.026}, {"member": "monoclinic (P2₁/c), (001)", "r²SCAN+rVV10": 0.958, "r²SCAN": 0.837, "PBEsol": 0.728, "LDA": 0.685, "one-shot HSE06": 0.805, "HSE06": 0.801}, {"member": "monoclinic (P2₁/c), (010)", "r²SCAN+rVV10": 1.051, "r²SCAN": 0.936, "PBEsol": 0.84, "LDA": 0.843, "one-shot HSE06": 0.932, "HSE06": 0.928}, {"member": "monoclinic (P2₁/c), (100)", "r²SCAN+rVV10": 1.077, "r²SCAN": 0.948, "PBEsol": 0.807, "LDA": 0.815, "one-shot HSE06": 0.915, "HSE06": 0.91}, {"member": "polar orthorhombic (Pca2₁), (001)", "note": "It has left its phase, as it was cut, and its middle fits the monoclinic (P2₁/c) crystal."}, {"member": "polar orthorhombic (Pca2₁), (010)", "note": "The bare film that its change counts from is only metastable, 0.40 J/m² over one that has left the phase, in r²SCAN+rVV10.", "r²SCAN+rVV10": 1.177, "r²SCAN": 1.042, "PBEsol": 0.884, "LDA": 0.88, "one-shot HSE06": 1.008, "HSE06": 1.003}, {"member": "polar orthorhombic (Pca2₁), (100)", "note": "A film that we count as having left this phase is 0.07 J/m² lower in r²SCAN+rVV10. The bare film that its change counts from is only metastable, 0.04 J/m² over one that has left the phase, in r²SCAN+rVV10.", "r²SCAN+rVV10": 1.022, "r²SCAN": 0.891, "PBEsol": 0.758, "LDA": 0.696, "one-shot HSE06": 0.848, "HSE06": 0.843}, {"member": "tetragonal (P4₂/nmc), (001)", "note": "It has left its phase, as it was cut. The bare film that its change counts from is only metastable, 0.13 J/m² over one that has left the phase, in r²SCAN+rVV10."}, {"member": "tetragonal (P4₂/nmc), (110)", "note": "A film that we count as having left this phase is 0.67 J/m² lower in r²SCAN+rVV10. Any faces with which it leaves its phase are passed over, so its faces needn't be those that it has at other thicknesses. The bare film that its change counts from is only metastable, 0.64 J/m² over one that has left the phase, in r²SCAN+rVV10.", "r²SCAN+rVV10": 1.359, "r²SCAN": 1.218, "PBEsol": 1.112, "LDA": 1.088, "one-shot HSE06": 1.181, "HSE06": 1.175}], "agreement": {"margin": 0.02, "all methods": {"on_each_member's_sign": {"agree": 7, "disagree": 0}, "on_each_pair's_order": {"agree": 19, "disagree": 1, "too_close_to_tell": 1}}, "r²SCAN against r²SCAN+rVV10": {"on_each_member's_sign": {"agree": 7, "disagree": 0}, "on_each_pair's_order": {"agree": 20, "disagree": 0, "too_close_to_tell": 1}, "mean_difference": -0.131, "mean_absolute_difference_as_percent_of_the_mean_size": 11.7, "mean_absolute_difference_in_changes_between_members_as_percent_of_their_mean_size": 7.8}, "PBEsol against r²SCAN+rVV10": {"on_each_member's_sign": {"agree": 7, "disagree": 0}, "on_each_pair's_order": {"agree": 20, "disagree": 1}, "mean_difference": -0.259, "mean_absolute_difference_as_percent_of_the_mean_size": 23.1, "mean_absolute_difference_in_changes_between_members_as_percent_of_their_mean_size": 24.1}, "LDA against r²SCAN+rVV10": {"on_each_member's_sign": {"agree": 7, "disagree": 0}, "on_each_pair's_order": {"agree": 19, "disagree": 1, "too_close_to_tell": 1}, "mean_difference": -0.277, "mean_absolute_difference_as_percent_of_the_mean_size": 24.7, "mean_absolute_difference_in_changes_between_members_as_percent_of_their_mean_size": 26.6}, "one-shot HSE06 against r²SCAN+rVV10": {"on_each_member's_sign": {"agree": 7, "disagree": 0}, "on_each_pair's_order": {"agree": 20, "disagree": 0, "too_close_to_tell": 1}, "mean_difference": -0.164, "mean_absolute_difference_as_percent_of_the_mean_size": 14.6, "mean_absolute_difference_in_changes_between_members_as_percent_of_their_mean_size": 16.4}, "HSE06 against r²SCAN+rVV10": {"on_each_member's_sign": {"agree": 7, "disagree": 0}, "on_each_pair's_order": {"agree": 20, "disagree": 0, "too_close_to_tell": 1}, "mean_difference": -0.169, "mean_absolute_difference_as_percent_of_the_mean_size": 15.0, "mean_absolute_difference_in_changes_between_members_as_percent_of_their_mean_size": 17.1}}}, {"quantity": "the film's energy over the compound's usual crystal, against free NH3 at 0 K, in meV per cation", "methods_and_checks": ["Single points, in VASP unless another code is named, on r²SCAN+rVV10 structures that the learned potential PET-MAD searched, at 0 K with static nuclei. One-shot HSE06 is HSE06's energy and levels on r²SCAN+rVV10's orbitals, without self-consistency. r²SCAN+rVV10's adsorption energies of water, with no vibrations, against 10 heats measured on oxides' powders: 39% off on average (our mark is 25%), and 10 are too large in size; the changes between them are 59% off (mark 50%), and 26 of 33 go the right way. This missed our marks. r²SCAN+rVV10's adsorption energies of water and ammonia, with no vibrations, against 6 from thermal desorption off single faces of TiO2 and MgO: 24% off on average (our mark is 25%), and 5 are too large in size; the changes between them are 40% off (mark 50%), and 6 of 6 go the right way. This met our marks. r²SCAN+rVV10's surface energies with water, against 7 measured on powders: 62% off on average (our mark is 25%), and 0 are too large in size; the changes between them are 92% off (mark 50%), and 13 of 17 go the right way. This missed our marks. A search with twice the effort, from another seed, found a lower form, by over 0.02 J/m², in 3 of 34 films with an ending or moved ions that keep their phase. The largest gain was 0.09 J/m², or 8% of their mean surface energy. The records give the forms so found, but a film with no such start may have missed as much."], "members": [{"member": "antipolar orthorhombic (Pbca), (100)", "note": "The bare film that its change counts from is only metastable, 0.36 J/m² over one that has left the phase, in r²SCAN+rVV10.", "r²SCAN+rVV10": 359.8, "r²SCAN": 339.2, "PBEsol": 296.0, "LDA": 281.6, "one-shot HSE06": 339.7, "HSE06": 338.5}, {"member": "monoclinic (P2₁/c), (001)", "r²SCAN+rVV10": 265.6, "r²SCAN": 231.9, "PBEsol": 201.5, "LDA": 189.8, "one-shot HSE06": 222.8, "HSE06": 221.7}, {"member": "monoclinic (P2₁/c), (010)", "r²SCAN+rVV10": 290.4, "r²SCAN": 258.6, "PBEsol": 232.2, "LDA": 233.0, "one-shot HSE06": 257.6, "HSE06": 256.3}, {"member": "monoclinic (P2₁/c), (100)", "r²SCAN+rVV10": 307.3, "r²SCAN": 270.5, "PBEsol": 230.3, "LDA": 232.6, "one-shot HSE06": 261.1, "HSE06": 259.7}, {"member": "polar orthorhombic (Pca2₁), (001)", "note": "It has left its phase, as it was cut, and its middle fits the monoclinic (P2₁/c) crystal.", "r²SCAN+rVV10": 300.1, "r²SCAN": 262.8, "PBEsol": 238.0, "LDA": 236.6, "one-shot HSE06": 251.4, "HSE06": 250.0}, {"member": "polar orthorhombic (Pca2₁), (010)", "note": "The bare film that its change counts from is only metastable, 0.40 J/m² over one that has left the phase, in r²SCAN+rVV10.", "r²SCAN+rVV10": 363.8, "r²SCAN": 342.7, "PBEsol": 299.6, "LDA": 286.4, "one-shot HSE06": 344.7, "HSE06": 343.6}, {"member": "polar orthorhombic (Pca2₁), (100)", "note": "A film that we count as having left this phase is 0.07 J/m² lower in r²SCAN+rVV10. The bare film that its change counts from is only metastable, 0.04 J/m² over one that has left the phase, in r²SCAN+rVV10.", "r²SCAN+rVV10": 309.8, "r²SCAN": 290.9, "PBEsol": 256.4, "LDA": 227.9, "one-shot HSE06": 291.0, "HSE06": 290.1}, {"member": "tetragonal (P4₂/nmc), (001)", "note": "It has left its phase, as it was cut. The bare film that its change counts from is only metastable, 0.13 J/m² over one that has left the phase, in r²SCAN+rVV10.", "r²SCAN+rVV10": 281.9, "r²SCAN": 246.1, "PBEsol": 224.0, "LDA": 220.4, "one-shot HSE06": 232.2, "HSE06": 231.1}, {"member": "tetragonal (P4₂/nmc), (110)", "note": "A film that we count as having left this phase is 0.67 J/m² lower in r²SCAN+rVV10. Any faces with which it leaves its phase are passed over, so its faces needn't be those that it has at other thicknesses. The bare film that its change counts from is only metastable, 0.64 J/m² over one that has left the phase, in r²SCAN+rVV10.", "r²SCAN+rVV10": 465.7, "r²SCAN": 446.5, "PBEsol": 410.0, "LDA": 381.4, "one-shot HSE06": 448.1, "HSE06": 445.5}], "agreement": {"margin": 3.0, "all methods": {"on_each_member's_sign": {"agree": 9, "disagree": 0}, "on_each_pair's_order": {"agree": 30, "disagree": 5, "too_close_to_tell": 1}}, "r²SCAN against r²SCAN+rVV10": {"on_each_member's_sign": {"agree": 9, "disagree": 0}, "on_each_pair's_order": {"agree": 35, "disagree": 0, "too_close_to_tell": 1}, "mean_difference": -28.4, "mean_absolute_difference_as_percent_of_the_mean_size": 8.7, "mean_absolute_difference_in_changes_between_members_as_percent_of_their_mean_size": 14.2}, "PBEsol against r²SCAN+rVV10": {"on_each_member's_sign": {"agree": 9, "disagree": 0}, "on_each_pair's_order": {"agree": 33, "disagree": 1, "too_close_to_tell": 2}, "mean_difference": -61.8, "mean_absolute_difference_as_percent_of_the_mean_size": 18.9, "mean_absolute_difference_in_changes_between_members_as_percent_of_their_mean_size": 11.5}, "LDA against r²SCAN+rVV10": {"on_each_member's_sign": {"agree": 9, "disagree": 0}, "on_each_pair's_order": {"agree": 31, "disagree": 3, "too_close_to_tell": 2}, "mean_difference": -72.7, "mean_absolute_difference_as_percent_of_the_mean_size": 22.2, "mean_absolute_difference_in_changes_between_members_as_percent_of_their_mean_size": 16.8}, "one-shot HSE06 against r²SCAN+rVV10": {"on_each_member's_sign": {"agree": 9, "disagree": 0}, "on_each_pair's_order": {"agree": 34, "disagree": 1, "too_close_to_tell": 1}, "mean_difference": -32.9, "mean_absolute_difference_as_percent_of_the_mean_size": 10.0, "mean_absolute_difference_in_changes_between_members_as_percent_of_their_mean_size": 24.7}, "HSE06 against r²SCAN+rVV10": {"on_each_member's_sign": {"agree": 9, "disagree": 0}, "on_each_pair's_order": {"agree": 34, "disagree": 1, "too_close_to_tell": 1}, "mean_difference": -34.2, "mean_absolute_difference_as_percent_of_the_mean_size": 10.5, "mean_absolute_difference_in_changes_between_members_as_percent_of_their_mean_size": 24.4}}}, {"quantity": "the film's gap, in eV", "methods_and_checks": ["Single points, in VASP unless another code is named, on r²SCAN+rVV10 structures that the learned potential PET-MAD searched, at 0 K with static nuclei. One-shot HSE06 is HSE06's energy and levels on r²SCAN+rVV10's orbitals, without self-consistency. The crystals' ionisation energies in HSE06, one-shot or self-consistent, against 9 from photoemission on oxides and GaN: 7% off on average (our mark is 10%), and 3 are too large in size; the changes between them are 71% off (mark 50%), and 24 of 27 go the right way. This missed our marks. A search with twice the effort, from another seed, found a lower form, by over 0.02 J/m², in 3 of 34 films with an ending or moved ions that keep their phase. The largest gain was 0.09 J/m², or 8% of their mean surface energy. The records give the forms so found, but a film with no such start may have missed as much. With hydrogen on the faces, the levels depend on which of several nearly tied arrangements is lowest. In 33 of our first 94 watered films with several forms, those within 0.1 eV of each other differed by over 0.5 eV in the vacuum's step, and by up to 1.9 eV, or 30% of an ionisation energy. One-shot gaps are wider than self-consistent ones by 10% in TiO2, 32% in CeO2, and within 5% of them in our other compounds that had both."], "members": [{"member": "antipolar orthorhombic (Pbca), (100)", "note": "The bare film that its change counts from is only metastable, 0.36 J/m² over one that has left the phase, in r²SCAN+rVV10.", "r²SCAN+rVV10": 4.25, "one-shot HSE06": 5.47, "HSE06": 5.35}, {"member": "monoclinic (P2₁/c), (001)", "r²SCAN+rVV10": 3.81, "one-shot HSE06": 4.97, "HSE06": 4.89}, {"member": "monoclinic (P2₁/c), (010)", "r²SCAN+rVV10": 4.13, "one-shot HSE06": 5.35, "HSE06": 5.26}, {"member": "monoclinic (P2₁/c), (100)", "r²SCAN+rVV10": 4.0, "one-shot HSE06": 5.18, "HSE06": 5.06}, {"member": "polar orthorhombic (Pca2₁), (001)", "note": "It has left its phase, as it was cut, and its middle fits the monoclinic (P2₁/c) crystal.", "r²SCAN+rVV10": 4.16, "one-shot HSE06": 5.36, "HSE06": 5.11}, {"member": "polar orthorhombic (Pca2₁), (010)", "note": "The bare film that its change counts from is only metastable, 0.40 J/m² over one that has left the phase, in r²SCAN+rVV10.", "r²SCAN+rVV10": 4.36, "one-shot HSE06": 5.56, "HSE06": 5.38}, {"member": "polar orthorhombic (Pca2₁), (100)", "note": "A film that we count as having left this phase is 0.07 J/m² lower in r²SCAN+rVV10. The bare film that its change counts from is only metastable, 0.04 J/m² over one that has left the phase, in r²SCAN+rVV10.", "r²SCAN+rVV10": 3.74, "one-shot HSE06": 4.89, "HSE06": 4.8}, {"member": "tetragonal (P4₂/nmc), (001)", "note": "It has left its phase, as it was cut. The bare film that its change counts from is only metastable, 0.13 J/m² over one that has left the phase, in r²SCAN+rVV10.", "r²SCAN+rVV10": 4.57, "one-shot HSE06": 5.76, "HSE06": 5.4}, {"member": "tetragonal (P4₂/nmc), (110)", "note": "A film that we count as having left this phase is 0.67 J/m² lower in r²SCAN+rVV10. Any faces with which it leaves its phase are passed over, so its faces needn't be those that it has at other thicknesses. The bare film that its change counts from is only metastable, 0.64 J/m² over one that has left the phase, in r²SCAN+rVV10.", "r²SCAN+rVV10": 4.14, "one-shot HSE06": 5.38, "HSE06": 5.26}], "agreement": {"margin": 0.05, "all methods": {"on_each_member's_sign": {"agree": 9, "disagree": 0}, "on_each_pair's_order": {"agree": 29, "disagree": 0, "too_close_to_tell": 7}}, "one-shot HSE06 against r²SCAN+rVV10": {"on_each_member's_sign": {"agree": 9, "disagree": 0}, "on_each_pair's_order": {"agree": 33, "disagree": 0, "too_close_to_tell": 3}, "mean_difference": 1.2, "mean_absolute_difference_as_percent_of_the_mean_size": 29.0, "mean_absolute_difference_in_changes_between_members_as_percent_of_their_mean_size": 11.5}, "HSE06 against r²SCAN+rVV10": {"on_each_member's_sign": {"agree": 9, "disagree": 0}, "on_each_pair's_order": {"agree": 29, "disagree": 0, "too_close_to_tell": 7}, "mean_difference": 1.04, "mean_absolute_difference_as_percent_of_the_mean_size": 25.2, "mean_absolute_difference_in_changes_between_members_as_percent_of_their_mean_size": 34.4}}}, {"quantity": "the crystal's ionisation energy through the film's faces, as their mean, in eV", "methods_and_checks": ["Single points, in VASP unless another code is named, on r²SCAN+rVV10 structures that the learned potential PET-MAD searched, at 0 K with static nuclei. One-shot HSE06 is HSE06's energy and levels on r²SCAN+rVV10's orbitals, without self-consistency. The crystals' ionisation energies in HSE06, one-shot or self-consistent, against 9 from photoemission on oxides and GaN: 7% off on average (our mark is 10%), and 3 are too large in size; the changes between them are 71% off (mark 50%), and 24 of 27 go the right way. This missed our marks. A search with twice the effort, from another seed, found a lower form, by over 0.02 J/m², in 3 of 34 films with an ending or moved ions that keep their phase. The largest gain was 0.09 J/m², or 8% of their mean surface energy. The records give the forms so found, but a film with no such start may have missed as much. With hydrogen on the faces, the levels depend on which of several nearly tied arrangements is lowest. In 33 of our first 94 watered films with several forms, those within 0.1 eV of each other differed by over 0.5 eV in the vacuum's step, and by up to 1.9 eV, or 30% of an ionisation energy. One-shot gaps are wider than self-consistent ones by 10% in TiO2, 32% in CeO2, and within 5% of them in our other compounds that had both."], "members": [{"member": "antipolar orthorhombic (Pbca), (100)", "note": "The bare film that its change counts from is only metastable, 0.36 J/m² over one that has left the phase, in r²SCAN+rVV10.", "r²SCAN+rVV10": 5.78, "one-shot HSE06": 6.54, "HSE06": 6.5}, {"member": "monoclinic (P2₁/c), (001)", "r²SCAN+rVV10": 6.51, "one-shot HSE06": 7.24, "HSE06": 7.21}, {"member": "monoclinic (P2₁/c), (010)", "r²SCAN+rVV10": 5.73, "one-shot HSE06": 6.46, "HSE06": 6.44}, {"member": "monoclinic (P2₁/c), (100)", "r²SCAN+rVV10": 5.82, "one-shot HSE06": 6.56, "HSE06": 6.53}, {"member": "polar orthorhombic (Pca2₁), (001)", "note": "It has left its phase, as it was cut, and its middle fits the monoclinic (P2₁/c) crystal."}, {"member": "polar orthorhombic (Pca2₁), (010)", "note": "The bare film that its change counts from is only metastable, 0.40 J/m² over one that has left the phase, in r²SCAN+rVV10.", "r²SCAN+rVV10": 5.66, "one-shot HSE06": 6.41, "HSE06": 6.38}, {"member": "polar orthorhombic (Pca2₁), (100)", "note": "A film that we count as having left this phase is 0.07 J/m² lower in r²SCAN+rVV10. The bare film that its change counts from is only metastable, 0.04 J/m² over one that has left the phase, in r²SCAN+rVV10.", "r²SCAN+rVV10": 6.7, "one-shot HSE06": 7.45, "HSE06": 7.44}, {"member": "tetragonal (P4₂/nmc), (001)", "note": "It has left its phase, as it was cut. The bare film that its change counts from is only metastable, 0.13 J/m² over one that has left the phase, in r²SCAN+rVV10."}, {"member": "tetragonal (P4₂/nmc), (110)", "note": "A film that we count as having left this phase is 0.67 J/m² lower in r²SCAN+rVV10. Any faces with which it leaves its phase are passed over, so its faces needn't be those that it has at other thicknesses. The bare film that its change counts from is only metastable, 0.64 J/m² over one that has left the phase, in r²SCAN+rVV10.", "r²SCAN+rVV10": 6.71, "one-shot HSE06": 7.42, "HSE06": 7.41}], "agreement": {"margin": 0.05, "all methods": {"on_each_member's_sign": {"agree": 7, "disagree": 0}, "on_each_pair's_order": {"agree": 17, "disagree": 0, "too_close_to_tell": 4}}, "one-shot HSE06 against r²SCAN+rVV10": {"on_each_member's_sign": {"agree": 7, "disagree": 0}, "on_each_pair's_order": {"agree": 17, "disagree": 0, "too_close_to_tell": 4}, "mean_difference": 0.739, "mean_absolute_difference_as_percent_of_the_mean_size": 12.0, "mean_absolute_difference_in_changes_between_members_as_percent_of_their_mean_size": 3.6}, "HSE06 against r²SCAN+rVV10": {"on_each_member's_sign": {"agree": 7, "disagree": 0}, "on_each_pair's_order": {"agree": 18, "disagree": 0, "too_close_to_tell": 3}, "mean_difference": 0.714, "mean_absolute_difference_as_percent_of_the_mean_size": 11.7, "mean_absolute_difference_in_changes_between_members_as_percent_of_their_mean_size": 2.9}}}, {"quantity": "the energy of the change from the bare film, against free NH3 at 0 K, in eV for each (NH3 taken up)", "methods_and_checks": ["Single points, in VASP unless another code is named, on r²SCAN+rVV10 structures that the learned potential PET-MAD searched, at 0 K with static nuclei. One-shot HSE06 is HSE06's energy and levels on r²SCAN+rVV10's orbitals, without self-consistency. r²SCAN+rVV10's adsorption energies of water, with no vibrations, against 10 heats measured on oxides' powders: 39% off on average (our mark is 25%), and 10 are too large in size; the changes between them are 59% off (mark 50%), and 26 of 33 go the right way. This missed our marks. r²SCAN+rVV10's adsorption energies of water and ammonia, with no vibrations, against 6 from thermal desorption off single faces of TiO2 and MgO: 24% off on average (our mark is 25%), and 5 are too large in size; the changes between them are 40% off (mark 50%), and 6 of 6 go the right way. This met our marks. r²SCAN+rVV10's surface energies with water, against 7 measured on powders: 62% off on average (our mark is 25%), and 0 are too large in size; the changes between them are 92% off (mark 50%), and 13 of 17 go the right way. This missed our marks. A search with twice the effort, from another seed, found a lower form, by over 0.02 J/m², in 3 of 34 films with an ending or moved ions that keep their phase. The largest gain was 0.09 J/m², or 8% of their mean surface energy. The records give the forms so found, but a film with no such start may have missed as much."], "members": [{"member": "antipolar orthorhombic (Pbca), (100)", "note": "The bare film that its change counts from is only metastable, 0.36 J/m² over one that has left the phase, in r²SCAN+rVV10.", "r²SCAN+rVV10": -1.669, "r²SCAN": -1.497, "PBEsol": -1.498, "LDA": -1.867, "one-shot HSE06": -1.35, "HSE06": -1.353}, {"member": "monoclinic (P2₁/c), (001)", "r²SCAN+rVV10": -1.604, "r²SCAN": -1.383, "PBEsol": -1.48, "LDA": -2.027, "one-shot HSE06": -1.226, "HSE06": -1.229}, {"member": "monoclinic (P2₁/c), (010)", "r²SCAN+rVV10": -1.056, "r²SCAN": -0.876, "PBEsol": -0.921, "LDA": -1.333, "one-shot HSE06": -0.702, "HSE06": -0.708}, {"member": "monoclinic (P2₁/c), (100)", "r²SCAN+rVV10": -1.691, "r²SCAN": -1.521, "PBEsol": -1.524, "LDA": -1.888, "one-shot HSE06": -1.375, "HSE06": -1.378}, {"member": "polar orthorhombic (Pca2₁), (010)", "note": "The bare film that its change counts from is only metastable, 0.40 J/m² over one that has left the phase, in r²SCAN+rVV10.", "r²SCAN+rVV10": -1.699, "r²SCAN": -1.523, "PBEsol": -1.526, "LDA": -1.898, "one-shot HSE06": -1.367, "HSE06": -1.369}, {"member": "polar orthorhombic (Pca2₁), (100)", "note": "A film that we count as having left this phase is 0.07 J/m² lower in r²SCAN+rVV10. The bare film that its change counts from is only metastable, 0.04 J/m² over one that has left the phase, in r²SCAN+rVV10.", "r²SCAN+rVV10": -1.356, "r²SCAN": -1.132, "PBEsol": -1.25, "LDA": -1.793, "one-shot HSE06": -0.961, "HSE06": -0.964}, {"member": "tetragonal (P4₂/nmc), (001)", "note": "It has left its phase, as it was cut. The bare film that its change counts from is only metastable, 0.13 J/m² over one that has left the phase, in r²SCAN+rVV10.", "r²SCAN+rVV10": -1.599, "r²SCAN": -1.488, "PBEsol": -1.527, "LDA": -1.911, "one-shot HSE06": -1.436, "HSE06": -1.437}, {"member": "tetragonal (P4₂/nmc), (110)", "note": "A film that we count as having left this phase is 0.67 J/m² lower in r²SCAN+rVV10. Any faces with which it leaves its phase are passed over, so its faces needn't be those that it has at other thicknesses. The bare film that its change counts from is only metastable, 0.64 J/m² over one that has left the phase, in r²SCAN+rVV10.", "r²SCAN+rVV10": -1.364, "r²SCAN": -1.148, "PBEsol": -1.228, "LDA": -1.802, "one-shot HSE06": -1.034, "HSE06": -1.04}], "agreement": {"margin": 0.03, "all methods": {"on_each_member's_sign": {"agree": 8, "disagree": 0}, "on_each_pair's_order": {"agree": 17, "disagree": 7, "too_close_to_tell": 4}}, "r²SCAN against r²SCAN+rVV10": {"on_each_member's_sign": {"agree": 8, "disagree": 0}, "on_each_pair's_order": {"agree": 22, "disagree": 0, "too_close_to_tell": 6}, "mean_difference": 0.184, "mean_absolute_difference_as_percent_of_the_mean_size": 12.2, "mean_absolute_difference_in_changes_between_members_as_percent_of_their_mean_size": 16.7}, "PBEsol against r²SCAN+rVV10": {"on_each_member's_sign": {"agree": 8, "disagree": 0}, "on_each_pair's_order": {"agree": 19, "disagree": 0, "too_close_to_tell": 9}, "mean_difference": 0.136, "mean_absolute_difference_as_percent_of_the_mean_size": 9.0, "mean_absolute_difference_in_changes_between_members_as_percent_of_their_mean_size": 16.4}, "LDA against r²SCAN+rVV10": {"on_each_member's_sign": {"agree": 8, "disagree": 0}, "on_each_pair's_order": {"agree": 17, "disagree": 4, "too_close_to_tell": 7}, "mean_difference": -0.31, "mean_absolute_difference_as_percent_of_the_mean_size": 20.6, "mean_absolute_difference_in_changes_between_members_as_percent_of_their_mean_size": 50.6}, "one-shot HSE06 against r²SCAN+rVV10": {"on_each_member's_sign": {"agree": 8, "disagree": 0}, "on_each_pair's_order": {"agree": 20, "disagree": 3, "too_close_to_tell": 5}, "mean_difference": 0.323, "mean_absolute_difference_as_percent_of_the_mean_size": 21.5, "mean_absolute_difference_in_changes_between_members_as_percent_of_their_mean_size": 28.8}, "HSE06 against r²SCAN+rVV10": {"on_each_member's_sign": {"agree": 8, "disagree": 0}, "on_each_pair's_order": {"agree": 20, "disagree": 3, "too_close_to_tell": 5}, "mean_difference": 0.32, "mean_absolute_difference_as_percent_of_the_mean_size": 21.3, "mean_absolute_difference_in_changes_between_members_as_percent_of_their_mean_size": 28.5}}}, {"quantity": "the mean surface stress, in N/m", "methods_and_checks": ["Single points, in VASP unless another code is named, on r²SCAN+rVV10 structures that the learned potential PET-MAD searched, at 0 K with static nuclei. One-shot HSE06 is HSE06's energy and levels on r²SCAN+rVV10's orbitals, without self-consistency. It hasn't been checked against measurements. A search with twice the effort, from another seed, found a lower form, by over 0.02 J/m², in 3 of 34 films with an ending or moved ions that keep their phase. The largest gain was 0.09 J/m², or 8% of their mean surface energy. The records give the forms so found, but a film with no such start may have missed as much."], "members": [{"member": "antipolar orthorhombic (Pbca), (100)", "note": "The bare film that its change counts from is only metastable, 0.36 J/m² over one that has left the phase, in r²SCAN+rVV10.", "r²SCAN+rVV10": -0.95}, {"member": "monoclinic (P2₁/c), (001)", "r²SCAN+rVV10": 0.24}, {"member": "monoclinic (P2₁/c), (010)", "r²SCAN+rVV10": 1.84}, {"member": "monoclinic (P2₁/c), (100)", "r²SCAN+rVV10": -0.15}, {"member": "polar orthorhombic (Pca2₁), (001)", "note": "It has left its phase, as it was cut, and its middle fits the monoclinic (P2₁/c) crystal."}, {"member": "polar orthorhombic (Pca2₁), (010)", "note": "The bare film that its change counts from is only metastable, 0.40 J/m² over one that has left the phase, in r²SCAN+rVV10.", "r²SCAN+rVV10": -0.59}, {"member": "polar orthorhombic (Pca2₁), (100)", "note": "A film that we count as having left this phase is 0.07 J/m² lower in r²SCAN+rVV10. The bare film that its change counts from is only metastable, 0.04 J/m² over one that has left the phase, in r²SCAN+rVV10.", "r²SCAN+rVV10": -1.23}, {"member": "tetragonal (P4₂/nmc), (001)", "note": "It has left its phase, as it was cut. The bare film that its change counts from is only metastable, 0.13 J/m² over one that has left the phase, in r²SCAN+rVV10."}, {"member": "tetragonal (P4₂/nmc), (110)", "note": "A film that we count as having left this phase is 0.67 J/m² lower in r²SCAN+rVV10. Any faces with which it leaves its phase are passed over, so its faces needn't be those that it has at other thicknesses. The bare film that its change counts from is only metastable, 0.64 J/m² over one that has left the phase, in r²SCAN+rVV10.", "r²SCAN+rVV10": -0.6}]}, {"quantity": "the vacuum's level beside the polarisation's negative face, over that beside its positive one, in eV", "methods_and_checks": ["Single points, in VASP unless another code is named, on r²SCAN+rVV10 structures that the learned potential PET-MAD searched, at 0 K with static nuclei. One-shot HSE06 is HSE06's energy and levels on r²SCAN+rVV10's orbitals, without self-consistency. It hasn't been checked against measurements. A search with twice the effort, from another seed, found a lower form, by over 0.02 J/m², in 3 of 34 films with an ending or moved ions that keep their phase. The largest gain was 0.09 J/m², or 8% of their mean surface energy. The records give the forms so found, but a film with no such start may have missed as much. With hydrogen on the faces, the levels depend on which of several nearly tied arrangements is lowest. In 33 of our first 94 watered films with several forms, those within 0.1 eV of each other differed by over 0.5 eV in the vacuum's step, and by up to 1.9 eV, or 30% of an ionisation energy."], "members": [{"member": "polar orthorhombic (Pca2₁), (001)", "note": "It has left its phase, as it was cut, and its middle fits the monoclinic (P2₁/c) crystal.", "r²SCAN+rVV10": 1.04, "r²SCAN": 1.04, "PBEsol": 1.0, "LDA": 0.98}, {"member": "polar orthorhombic (Pca2₁), (100)", "note": "A film that we count as having left this phase is 0.07 J/m² lower in r²SCAN+rVV10. The bare film that its change counts from is only metastable, 0.04 J/m² over one that has left the phase, in r²SCAN+rVV10.", "r²SCAN+rVV10": 0.23, "r²SCAN": 0.23, "PBEsol": 0.21, "LDA": 0.2}], "agreement": {"margin": 0.05, "all methods": {"on_each_member's_sign": {"agree": 2, "disagree": 0}, "on_each_pair's_order": {"agree": 1, "disagree": 0}}, "r²SCAN against r²SCAN+rVV10": {"on_each_member's_sign": {"agree": 2, "disagree": 0}, "on_each_pair's_order": {"agree": 1, "disagree": 0}, "mean_difference": 0.0, "mean_absolute_difference_as_percent_of_the_mean_size": 0.0, "mean_absolute_difference_in_changes_between_members_as_percent_of_their_mean_size": 0.0}, "PBEsol against r²SCAN+rVV10": {"on_each_member's_sign": {"agree": 2, "disagree": 0}, "on_each_pair's_order": {"agree": 1, "disagree": 0}, "mean_difference": -0.03, "mean_absolute_difference_as_percent_of_the_mean_size": 4.7, "mean_absolute_difference_in_changes_between_members_as_percent_of_their_mean_size": 2.5}, "LDA against r²SCAN+rVV10": {"on_each_member's_sign": {"agree": 2, "disagree": 0}, "on_each_pair's_order": {"agree": 1, "disagree": 0}, "mean_difference": -0.045, "mean_absolute_difference_as_percent_of_the_mean_size": 7.1, "mean_absolute_difference_in_changes_between_members_as_percent_of_their_mean_size": 3.7}}}, {"quantity": "the polar shift in the film's middle, as a percentage of the crystal's", "methods_and_checks": ["Single points, in VASP unless another code is named, on r²SCAN+rVV10 structures that the learned potential PET-MAD searched, at 0 K with static nuclei. One-shot HSE06 is HSE06's energy and levels on r²SCAN+rVV10's orbitals, without self-consistency. It hasn't been checked against measurements. A search with twice the effort, from another seed, found a lower form, by over 0.02 J/m², in 3 of 34 films with an ending or moved ions that keep their phase. The largest gain was 0.09 J/m², or 8% of their mean surface energy. The records give the forms so found, but a film with no such start may have missed as much. With hydrogen on the faces, the levels depend on which of several nearly tied arrangements is lowest. In 33 of our first 94 watered films with several forms, those within 0.1 eV of each other differed by over 0.5 eV in the vacuum's step, and by up to 1.9 eV, or 30% of an ionisation energy."], "members": [{"member": "polar orthorhombic (Pca2₁), (001)", "note": "It has left its phase, as it was cut, and its middle fits the monoclinic (P2₁/c) crystal."}, {"member": "polar orthorhombic (Pca2₁), (010)", "note": "The bare film that its change counts from is only metastable, 0.40 J/m² over one that has left the phase, in r²SCAN+rVV10.", "r²SCAN+rVV10": 104.0}, {"member": "polar orthorhombic (Pca2₁), (100)", "note": "A film that we count as having left this phase is 0.07 J/m² lower in r²SCAN+rVV10. The bare film that its change counts from is only metastable, 0.04 J/m² over one that has left the phase, in r²SCAN+rVV10.", "r²SCAN+rVV10": 97.0}]}]}